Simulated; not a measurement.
{"formula": "Cu2InAlSe4", "space_group": "I-4", "property": "point defect", "of": {"defect": "Si on Al's site"}, "method": {"name": "r²SCAN supercell at one k-point, searched from several starting structures in PBEsol, corrected for its size, and set against HSE06's band edges", "program": "VASP 6.6.1, with our DFT code for the band edges and the permittivity, and pydefect 0.10.1 for the correction"}, "notes": ["Charges from +1 to −3 were calculated, in a supercell of 48 atoms whose images lie 10.7 Å apart. There, at one mean-value k-point, away from Γ, VASP relaxed 16 defect structures with PBEsol, and then, with r²SCAN, the best at each charge that the defect held. A relaxation stops, often at its first step in the second functional, once it is predicted to gain under 4 meV more in the first or 8 meV in the second, and that gain is counted. One that runs out of steps may have up to 50 meV left. The size correction (after Kumagai and Oba) uses a static permittivity of 10.8 to 11.3 by axis.", "Only the nearest neighbours are listed, so longer bonds may be left out.", "The remaining notes are on the crystal's structure and ground state.", "r²SCAN puts Cu's and Ag's filled d levels too high, so such a compound's gap is typically 0.6 to 1.1 eV too narrow, and can close."], "caution": "Some of these results are doubtful; see the notes after them.", "structure": {"cell": {"a": 5.697, "c": 11.364}, "sites": [["Cu", "2a", 0, 0, 0], ["Cu", "2c", 0, 0.5, 0.25], ["In", "2b", 0, 0, 0.5], ["Al", "2d", 0, 0.5, 0.75], ["Se", "8g", 0.2337, 0.2368, 0.8681]], "relaxed_in": "r²SCAN", "starting_structure": "a calculated one from the Materials Project"}, "values": {"host_band_gap_eV": 1.47, "stable_charges": [1, 0], "transition_levels": [{"charges": "+1/0", "above_valence_band_eV": 1.45, "below_conduction_band_eV": 0.01, "kind": "shallow donor"}], "formation_energy_with_fermi_level_at_valence_band_top_eV": {"+1": -0.31, "0": 1.15, "-1": 3.14}, "formation_energy_with_fermi_level_in_mid_gap_eV": 0.43, "growth_for_these_energies": {"favours_the_defect": "most", "chemical_potentials_from_elements_at_0_K_eV": {"Si": -0.3, "Al": -1.74}, "in_equilibrium_with": ["solid CuAlSe₂ from the Materials Project", "solid CuInSe₂ from the Materials Project", "solid Cu₄Si from our own calculations", "solid Cu₃SiSe₄ from OQMD", "solid CuInSiSe₄ (structure by analogy)"]}}, "ground_state": {"method": "r²SCAN", "program": "our DFT code", "energy_above_hull_meV_per_atom": 4, "magnetic_order": "none"}, "notes_on_the_results": {"notes": ["Aligned by the mean electrostatic potential, HSE06's valence-band top lies 0.64 eV below r²SCAN's, and its conduction-band bottom 0.13 eV above r²SCAN's, whose gap is 0.70 eV with the supercell's settings. Unless it is said below, a deep level stays put while those edges move, so its depth changes by that edge's shift.", "The level (+1/0) is shallow: no deeper state of its electron was found by a search that began in PBEsol, and a hydrogen-like model with a calculated band mass of 0.13 free-electron masses binds it by roughly 0.014 eV. No negative state was found to be stable in the gap (though the crossing (+1/−1) lies only 0.26 eV inside the conduction band).", "At a charge of +1, it has 4 Se at 2.34 Å, where Al had 4 Se at 2.41 Å.", "At a charge of −1 it or the atoms near it can rearrange, but the best such structure that was found misses being stable by 0.53 eV where it comes nearest: it has 3 Se at 2.43 to 2.51 Å, 2 Cu at 2.78 to 2.82 Å and 1 In at 2.89 Å, where Al had 4 Se at 2.41 Å (of which 1 Se is now 3.87 Å away), and lies 1.6 Å off the site.", "These energies put the crystal 4 meV per atom above its competing phases of other formulas, which is within the functional's error, so it is taken as level with them, which narrows the chemical potentials' range or fixes them.", "With the Fermi level at the valence-band top, the formation energy is 5.71 eV at a charge of −2 and 8.06 eV at −3. By these runs those charges are never stable, and in a larger cell the defect may not keep them.", "With the Fermi level less than 0.31 eV above the valence-band top its energy is below zero, so it would form until it had pushed the Fermi level back."], "on_the_method": {"known_error": "Twenty donors' levels were 0.15 eV from measured ones on average, but the seven deeper than 0.1 eV were 0.4 off and the worst 1.4; formation energies were 0.5 eV off for Schottky and Frenkel pairs, nearly all in halides, and a like calculation of neutral oxygen vacancies was 0.8 eV off."}}, "run_times": {"this_property": ["Our DFT code, r²SCAN single point (8 atoms, 4×4×4 k-mesh): 9 s on 4 vCPUs (Intel Xeon Platinum 8488C).", "Our DFT code, HSE06 single point (8 atoms, 75 k-points): 30 s on 16 vCPUs (Intel Xeon).", "Our DFT code, r²SCAN single point with band energies (8 atoms, 5×5×5 k-mesh, bands at 4 k-points): 11 s on 4 vCPUs (Intel Xeon 6975P-C).", "Our DFT code, r²SCAN DFPT Γ-point phonons, permittivity and Born charges with their ground state (8 atoms, 200 k-points, further k-points of its own for the field's response): 2.2 min on 16 vCPUs (AMD EPYC).", "pydefect, finite-size charge corrections, 20 runs: 1 to 2 s each on 4 vCPUs (AMD EPYC), summing to 32 s.", "Its runs, timed or not, include those on the perfect crystal, and any on an element, but not those behind its hull of competing phases."]}}